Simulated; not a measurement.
{"formula": "YbAm2NbO6", "space_group": "P2_1/c", "property": "electric field gradients and quadrupole couplings", "method": {"name": "r²SCAN", "program": "dft", "known_error": "In our tests on 74 crystals, none a known magnet or with a U, 83 quadrupole couplings lay typically 10% from the measured ones, but small ones can be far off, and in four salts with nearly degenerate d orbitals Fe's Mössbauer splittings were mostly 1.6 to 3 times too large."}, "notes": ["The gradients are for atoms at rest. Vzz is the tensor's principal value of largest size. A coupling is the size of eQVzz/h, for the isotope's tabulated quadrupole moment Q (Stone, IAEA, INDC(NDS)-0833, 2021). A site's number counts its element's sites in the structure's order.", "Spin–orbit coupling is left out, which can move the gradients at and beside Yb and Am. In our tests it moved some heavy elements' by next to nothing, and Bi's in Bi₂Se₃ by over half.", "The gradients are those of the magnetic state, whose order, uneven filling of the orbitals or slight distortion can give a site a gradient or an asymmetry that the structure's symmetry forbids. Where it makes a site's atoms differ, the largest is given. An NQR line leaves out the hyperfine field of that order, which would split it.", "The remaining notes are on the crystal's structure and ground state.", "One compound that might be among its lowest competing phases, Yb₅Am₁₁O₂₄ (structure by analogy, space group P1, with 40 atoms in its primitive cell), went uncalculated, so the energy above the hull may be too low.", "Nearly all the compounds of Am from which the hull is built are copies of like elements' compounds, so a missing competing phase is likelier than usual.", "r²SCAN binds trivalent Yb too weakly, by about 0.6 eV for each Yb atom beyond its usual error, and divalent YbCl₂ by 0.4, in our tests against measurement. It also puts Yb's filled 4f levels too high, which narrows the gap of a compound of divalent Yb or closes it.", "A partly filled 5f shell has several states in r²SCAN, and a calculation can end in one that is up to 0.1 eV per atom above the lowest, with another gap and another ranking of the magnetic orders. In our tests against measurement, r²SCAN bound trivalent americium too weakly, by about 0.8 eV for each Am atom, and tetravalent by 0.4. So it can make americium divalent where it really isn't.", "The ground state's moments on americium are the spins alone, without the orbital moments that spin–orbit coupling brings. In trivalent americium, the usual kind, the orbital moment cancels the spin, so americium may really have no moment.", "r²SCAN puts the filled 5f levels of americium too high and the empty ones too low, so the real gap may be much wider than r²SCAN's, as it was by 1.5 to 2 eV in our tests of three dioxides.", "r²SCAN can choose the wrong magnetic order, or give one to a crystal that really has none."], "structure": {"cell": {"a": 5.722, "b": 5.901, "c": 9.962, "beta": 124.86}, "sites": [["Yb", "2a", 0, 0, 0], ["Am", "4e", 0.2655, 0.0536, 0.7482], ["Nb", "2d", 0.5, 0, 0.5], ["O", "4e", 0.1607, 0.0345, 0.266], ["O", "4e", 0.2723, 0.6915, 0.0531], ["O", "4e", 0.3731, 0.2205, 0.0597]], "relaxed_in": "r²SCAN", "starting_structure": "a guess, made by putting other elements into another crystal's structure, with its cell estimated from like compounds, by learned potentials and a fit to DFT's volumes"}, "values": {"sites": {"Yb": {"Vzz_1e21_V_per_m2": null}, "Am": {"Vzz_1e21_V_per_m2": null}, "Nb": {"Vzz_1e21_V_per_m2": -2.7, "asymmetry": 0.35, "Vzz_axis": "at 36° to its shortest bond (to O)", "isotope": "93Nb", "quadrupole_coupling_size_MHz": 20.9, "highest_NQR_line_MHz": 3.45}, "O1": {"Vzz_1e21_V_per_m2": 0.74, "asymmetry": 0.53, "isotope": "17O", "quadrupole_coupling_size_MHz": 0.458, "highest_NQR_line_MHz": 0.131}, "O2": {"Vzz_1e21_V_per_m2": 1.54, "asymmetry": 0.16, "isotope": "17O", "quadrupole_coupling_size_MHz": 0.955, "highest_NQR_line_MHz": 0.285}, "O3": {"Vzz_1e21_V_per_m2": 1.54, "asymmetry": 0.71, "isotope": "17O", "quadrupole_coupling_size_MHz": 0.951, "highest_NQR_line_MHz": 0.264}}}, "ground_state": {"method": "r²SCAN", "program": "dft", "energy_above_hull_meV_per_atom": 0, "magnetic_order": "antiferromagnetic"}, "notes_on_the_results": {"notes": ["In 10²¹ V/m², Vzz comes out as +4.79 (asymmetry 0.60) at Yb and −25.2 (asymmetry 0.63) at Am. That isn't given as a value, since the f shell may be partly filled, and this calculation can't be relied on for which of its orbitals are filled.", "By Löwdin's projections, Nb's d orbitals hold 3.10 electrons, and dxy + dx²−y² − (dxz + dyz)/2 − dz² is −0.09, with z along the axis of Vzz. These counts move charge from anions to cations, so they compare only between sites with like neighbours, and to about 0.03 electron. A positive imbalance makes Vzz more positive, but uneven p orbitals, which aren't counted, often outweigh it."]}, "run_times": {"this_property": ["r²SCAN single point with electric field gradients, with its SCF unconverged (40 atoms, 168 k-points, spin-polarised): 25 min on 16 vCPUs (Intel Xeon).", "r²SCAN single point with electric field gradients (40 atoms, 168 k-points, spin-polarised): 23 min on 16 vCPUs (Intel Xeon).", "r²SCAN single point, with its SCF unconverged (40 atoms, 168 k-points, spin-polarised): 18 min on 16 vCPUs (Intel Xeon).", "r²SCAN single point (40 atoms, 168 k-points, spin-polarised): 75 min on 32 vCPUs (Intel Xeon).", "Together these used 58 vCPU-hours."]}}